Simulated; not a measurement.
{"formula": "Na2CrNpO6", "space_group": "P2_1/c", "property": "orbital make-up of the electronic states", "method": {"name": "r²SCAN+U (U = 1 eV on Cr and 1 eV on Np), with Löwdin's projections of the states", "program": "dft", "known_error": "We haven't tested it with a U on an f shell, and without a U another choice of orbitals often changes a share by 10 to 60% of itself, and typically moves a centre by 0.1 eV, or by 0.3 for an early metal's d and 0.7 for a metal's p."}, "notes": ["The DFT code projects the states on free atoms' orbitals, made orthogonal by Löwdin's method, and our own script averages over energy, so counts and shares are approximate.", "A shell's centre is the mean energy of the middle 80% of its filled states, over all its element's atoms, and its marks are the means around their 10% and 90% points. Its count includes its share of the bonds, so a formally empty shell has one too.", "What a shell has below the lowest energy that is counted, as in the 2s bands of N, O and F, is left out, so its count can be short.", "Energies are from the valence-band top, and states are counted down to −12 eV. A shell may have gaps between its marks, so its centre is a mean and needn't be a level. Weight in a distant band can pull a mark far out, and the centre too.", "The U lowers the filled states of the shell that it acts on and raises the empty ones, so these figures depend on its size.", "In reality the 5f states of Np are much changed by spin–orbit coupling and by correlation, which are left out, so their figures are only a rough guide.", "The shares of the highest filled and the lowest empty state are means over any states that are degenerate with them. Those within 0.3 eV can differ, since a flatter band nearby can outweigh that state.", "The rest of the states lies in shells that aren't named, such as most elements' outer s, or in no orbital, as between the atoms. Most metals' empty p shells aren't projected on, so their neighbours' counts and shares take in part of that weight.", "The d shell of Np is wide enough to take in part of the neighbours' states, so its weight in the filled states can be too high.", "The remaining notes are on the crystal's structure and ground state.", "The ground state's moments on neptunium are the spins alone, without the orbital moments that spin–orbit coupling brings. The real moments on neptunium, and their order, may be quite different, or they may vanish.", "In our tests on oxides, the gap in r²SCAN with a U missed measured ones by 0.5 eV on average, and was about as often too wide as too narrow.", "With spin–orbit coupling a gap in r²SCAN+U is usually too narrow, so it needn't be nearer the real one than the gap without.", "r²SCAN+U can choose the wrong magnetic order, or give one to a crystal that really has none."], "structure": {"cell": {"a": 5.462, "b": 5.538, "c": 9.489, "beta": 124.94}, "sites": [["Na", "4e", 0.2419, 0.0337, 0.7494], ["Cr", "2a", 0, 0, 0], ["Np", "2d", 0.5, 0, 0.5], ["O", "4e", 0.1658, 0.2131, 0.46], ["O", "4e", 0.2484, 0.7073, 0.4598], ["O", "4e", 0.3247, 0.019, 0.2469]], "relaxed_in": "r²SCAN+U (U = 1 eV on Cr and 1 eV on Np)", "starting_structure": "a calculated one from the Alexandria database"}, "values": {"filled_shells": {"Cr 3d": {"electrons_per_atom": 4.0, "centre_eV": -2.54, "lower_mark_eV": -5.1, "upper_mark_eV": -0.4}, "Np 6d": {"electrons_per_atom": 1.8, "centre_eV": -4.33, "lower_mark_eV": -5.3, "upper_mark_eV": -2.8}, "Np 5f": {"electrons_per_atom": 3.5, "centre_eV": -3.03, "lower_mark_eV": -4.3, "upper_mark_eV": -1.3}, "O 2p": {"electrons_per_atom": 4.7, "centre_eV": -3.15, "lower_mark_eV": -5.1, "upper_mark_eV": -1.3}}, "shares_within_0.3_eV_of_the_valence_band_top_percent": {"Cr 3d": 49, "O 2p": 43, "Np 5f": 4, "the rest": 3}, "shares_within_0.3_eV_of_the_conduction_band_bottom_percent": {"Np 5f": 98, "O 2p": 1}, "shares_of_the_highest_filled_state_percent": {"Cr 3d": 50, "O 2p": 47, "the rest": 2}, "shares_of_the_lowest_empty_state_percent": {"Np 5f": 97, "O 2p": 3}, "other_spins_edge_below_the_valence_band_top_eV": 1.11, "other_spins_edge_above_the_conduction_band_bottom_eV": 0.08, "top_and_bottom_have_opposite_spins": false}, "ground_state": {"method": "r²SCAN+U", "program": "dft", "energy_above_hull_meV_per_atom": 136, "magnetic_order": "ferromagnetic"}, "run_times": {"this_property": ["r²SCAN+U single point with density of states (20 atoms, 144 k-points, 700-point k-mesh for the density of states, spin-polarised): 6.9 min on 16 vCPUs (Intel Xeon)."]}}